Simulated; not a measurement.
{"series": "Films of Au2TiAl (Heusler) with diffuse faces", "what_changes": "the face and the current's direction", "about": "These values are gathered from the members' own records, and the series may have further members that aren't given here. A pair of members is compared in the methods that have both. The methods disagree on it if two put it in opposite orders, each by more than any stated margin, and it's otherwise too close to tell if one is within that margin. Signs are counted likewise. A percentage is null where the mean size is within the margin. Agreement between methods doesn't show that they're right.", "quantities": [{"quantity": "the resistivity at 10 nm and 295 K, in µΩ cm", "methods_and_checks": ["Plane-wave PAW DFT, on perfect crystals, each at its functional's own 0 K lattice. Each film or square line is a flawless single crystal at 295 K, with the bulk's bands, and with walls that are assumed to scatter every electron diffusely. Grain boundaries, liners, surface states and confinement are left out, so the narrowest widths only show that model's limit. It's solved in the relaxation-time approximation, in which each state takes the transport time of the nearest patch of the Fermi surface in the bulk's full Boltzmann solution for scattering by phonons. A mean is over 192 evenly spread orientations, as for long grains in series. This model passed its lab check on elemental metals' films. With diffuse faces the main method differed from 16 measured rises in resistivity of thin single-crystal films, of 6 elemental metals and nearly all from one laboratory, by 39% on average (12 too low), where our limit for passing is 50%, and gave about half of the one magnet's. It differed from 12 less certain values by a factor of 1.5 on average. An earlier study of this model missed a stricter limit on more films. Lines are unchecked. No compound has a firm check. The indices count a conventional cell whose a, b and c are 6.41, 6.41 and 6.41 Å. Its lattice has imaginary harmonic phonons at 295 K in r²SCAN, PBEsol and r²SCAN with spin–orbit coupling, of up to 3.5i meV. Whether the real crystal keeps this structure wasn't calculated."], "members": [{"member": "(001), with the current along [110]", "RPBE": 57.0}, {"member": "(001), with the current at right angles to [110]", "RPBE": 57.0}, {"member": "(110), with the current along [1-10]", "RPBE": 57.6}, {"member": "(110), with the current at right angles to [1-10]", "RPBE": 56.5}, {"member": "(111), with the current along [10-1]", "RPBE": 58.0}, {"member": "(111), with the current at right angles to [10-1]", "RPBE": 58.0}]}]}